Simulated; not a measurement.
{"formula": "C32H28MnO10", "space_group": "P-1", "property": "magnetic ground state among collinear orders", "method": {"name": "r²SCAN+rVV10", "program": "dft", "known_error": "On insulators without a U in our tests, it told rightly whether a magnet has a net moment or is an antiferromagnet in 124 of 135, missed measured ordered moments by 0.4 μB on average, and gave an order to 9 of 22 that really have none. Its competing phases and elements may have used any of our builds. Put on one zero, their energies agreed within 0.13 meV per atom in nine of ten, but about one magnetic run in fifty ended in another state."}, "notes": ["The moments are spins alone, and a site's is that within a sphere whose radius is about 0.4 of its atom's shortest bond.", "Without a U, the gap in r²SCAN+rVV10 of a compound with moments on an open d shell can be several times too narrow."], "caution": "Some of these results are doubtful; see the notes after them.", "values": {"magnetic_order": "antiferromagnetic", "kind_of_order_is_decided_in_this_method": true, "net_moment_μB_per_formula_unit": 0.0, "site_moments_μB": {"Mn": [4.2, -4.2]}, "list_of_orders": [{"order": "the ground state's order (spins opposed in all of the Mn–Mn pairs at 4.54 Å, all at 11.43 Å and all at 13.36 Å)", "energy_meV_per_magnetic_atom": -6.7}, {"order": "spins opposed in all of the Mn–Mn pairs at 4.54 Å, none at 11.43 Å and none at 13.36 Å", "energy_meV_per_magnetic_atom": -6.7}, {"order": "spins opposed in all of the Mn–Mn pairs at 4.54 Å, none at 11.43 Å and all at 13.36 Å", "energy_meV_per_magnetic_atom": -6.6}, {"order": "spins opposed in all of the Mn–Mn pairs at 4.54 Å, all at 11.43 Å and none at 13.36 Å", "energy_meV_per_magnetic_atom": -6.6}, {"order": "parallel spins", "energy_meV_per_magnetic_atom": 0}]}, "structure": {"cell": {"a": 4.534, "b": 11.43, "c": 13.366, "alpha": 90.19, "beta": 96.56, "gamma": 99.38}, "sites": [["Mn", "1a", 0, 0, 0], ["H", "2i", -0.033, 0.558, 0.9075], ["H", "2i", 0.0053, 0.0622, 0.7347], ["H", "2i", 0.1532, 0.7985, 0.3962], ["H", "2i", 0.1092, 0.6933, 0.9788], ["H", "2i", 0.1763, 0.5187, 0.7628], ["H", "2i", 0.2472, 0.1781, 0.1318], ["H", "2i", 0.2343, 0.6802, 0.1576], ["H", "2i", 0.2978, 0.2376, 0.494], ["H", "2i", 0.3461, 0.6317, 0.9031], ["H", "2i", 0.2831, 0.0514, 0.4224], ["H", "2i", 0.381, 0.8453, 0.5898], ["H", "2i", 0.3979, 0.5386, 0.284], ["H", "2i", 0.4898, 0.109, 0.0937], ["H", "2i", 0.4923, 0.9679, 0.6763], ["C", "2i", 0.0101, 0.325, 0.2654], ["C", "2i", 0.0459, 0.5347, 0.6032], ["C", "2i", 0.0492, 0.2274, 0.6559], ["C", "2i", 0.0829, 0.5735, 0.706], ["C", "2i", 0.0796, 0.3914, 0.4713], ["C", "2i", 0.1161, 0.4247, 0.5741], ["C", "2i", 0.115, 0.6441, 0.9095], ["C", "2i", 0.1356, 0.1495, 0.7285], ["C", "2i", 0.1556, 0.2561, 0.3387], ["C", "2i", 0.1845, 0.2883, 0.4383], ["C", "2i", 0.2148, 0.3416, 0.6506], ["C", "2i", 0.3931, 0.1827, 0.7966], ["C", "2i", 0.4272, 0.0969, 0.3691], ["C", "2i", 0.4394, 0.7044, 0.2086], ["C", "2i", 0.47, 0.3742, 0.7201], ["C", "2i", 0.4907, 0.0966, 0.8716], ["O", "2i", -0.0111, 0.2837, 0.1694], ["O", "2i", 0.2461, 0.8811, 0.0838], ["O", "2i", 0.2604, 0.1631, 0.3002], ["O", "2i", 0.3163, 0.1487, 0.0719], ["O", "2i", 0.3027, 0.0032, 0.8844]], "relaxed_in": "r²SCAN+rVV10", "starting_structure": "a measured one from the Crystallography Open Database"}, "ground_state": {"method": "r²SCAN+rVV10", "program": "dft", "energy_above_hull_meV_per_atom": 194}, "notes_on_the_results": {"notes": ["By their coarse meshes of k-points, the list's energies can be several meV off.", "Its volume ends 5% smaller than in the measured structure from which it began. The calculation leaves out thermal and zero-point expansion.", "Spins are opposed in all of the Mn–Mn pairs at 4.53 Å. The spins form alternating (−1 1 1) layers, 4.3 Å apart.", "This is the lowest state found from eight collinear starts. The list's distances and energies, per Mn, are from rougher runs with fewer k-points, on the structure relaxed from parallel spins. With the two compared states relaxed and with the full k-points, this state lies 6.7 meV per Mn below parallel spins. The list leaves out further states, from 0.0 up.", "Holding a net 1 μB per Mn in place of 5 costs 2.1 eV with no atom moved, so that wasn't relaxed."]}}